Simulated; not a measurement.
{"formula": "InAlTe3", "space_group": "Cc", "property": "point defect", "of": {"defect": "interstitial H"}, "method": {"name": "DD-RSH-CAM supercell at one k-point, with the atoms held where r²SCAN+rVV10 left them after a search in PBEsol, and corrected for its size", "program": "VASP 6.6.1, with our DFT code for the band gap and the permittivities, and pydefect 0.10.1 for the correction", "known_error": "Hydrogen's levels were 0.13 eV from measured ones on average in eight semiconductors."}, "notes": ["Charges from +1 to −3 were calculated, in a supercell of 50 atoms whose images lie 11.8 Å apart. There, at one mean-value k-point, away from Γ, VASP relaxed 17 defect structures with PBEsol, and then, with r²SCAN+rVV10, the best at each charge that the defect held. A relaxation stops, often at its first step in the second functional, once it is predicted to gain under 4 meV more in the first or 8 meV in the second, and that gain is counted. One that runs out of steps may have up to 50 meV left. The size correction (after Kumagai and Oba) uses a static permittivity of 10.4 to 13.3 by axis.", "VASP then ran DD-RSH-CAM on four of the defect's structures and on the perfect cell, with the atoms held. Those are the states that were stable in r²SCAN or might become so, and the hybrid hasn't tested any other charge. The valence-band top is the perfect cell's highest level, moved by r²SCAN's step from its k-point to the true top, and the gap of 1.8 eV is DD-RSH-CAM's by our DFT code. These values leave out spin–orbit coupling, which narrows the ground state's gap by 0.14 eV. DD-RSH-CAM's share of exact exchange falls from 100% at short range to 12% at long range, which is the inverse of the crystal's electronic permittivity, and is half way between at 0.4 Å.", "Only its likeliest places were calculated, so a lower one may have been missed. Only the nearest neighbours are listed, so longer bonds may be left out.", "The remaining notes are on the crystal's structure and ground state.", "The gap in r²SCAN+rVV10 is typically 20 to 30% too narrow, by our tests.", "With spin–orbit coupling a gap in r²SCAN+rVV10 is usually too narrow, so it needn't be nearer the real one than the gap without."], "caution": "Some of these results are doubtful; see the notes after them.", "structure": {"cell": {"a": 7.405, "b": 13.027, "c": 7.349, "beta": 106.73}, "sites": [["In", "4a", 0, 0.2481, 0], ["Al", "4a", 0.0296, 0.4167, 0.5079], ["Te", "4a", 0.3629, 0.0712, 0.6335], ["Te", "4a", 0.3873, 0.4259, 0.6466], ["Te", "4a", 0.4001, 0.2603, 0.0996]], "relaxed_in": "r²SCAN+rVV10", "starting_structure": "a calculated one, made by putting other elements into a structure from the Materials Project or the Crystallography Open Database and relaxing it with the learned potential PET-OMat"}, "values": {"host_band_gap_eV": 1.83, "stable_charges": [1, -1], "transition_levels": [{"charges": "+1/-1", "above_valence_band_eV": 0.97, "below_conduction_band_eV": 0.86}]}, "ground_state": {"method": "r²SCAN+rVV10", "program": "our DFT code", "energy_above_hull_meV_per_atom": 0, "magnetic_order": "none"}, "notes_on_the_results": {"notes": ["As the Fermi level rises through the gap, the defect's charge goes from +1 to −1. (+1/−1) lies 0.97 eV above the valence-band top and 0.86 eV below the conduction-band bottom. It takes more than one electron at once (negative U), and there the charge 0 lies 0.68 eV higher.", "Counting from the valence-band top, the study from r²SCAN+rVV10's energies, in HSE06's gap of 1.6 eV, has (+1/−1) at 0.81 eV. That puts (+1/−1) 0.80 eV below HSE06's conduction-band bottom.", "At a charge of +1, it has 1 Te at 1.74 Å. At a charge of −1, it has 2 Al at 1.72 to 1.78 Å, and one Al atom has moved 0.8 Å towards it.", "At a charge of −3 at least one starting structure didn't settle, or rearranged the whole cell, and is left out."]}, "run_times": {"this_property": ["Our DFT code, r²SCAN DFPT permittivity and Born charges with their ground state (10 atoms, 45 k-points, 5×5×5 k-mesh for the density and further k-points of its own for the field's response): 5.2 min on 4 vCPUs (Intel Xeon 6975P-C).", "Our DFT code, RPA@r²SCAN dielectric matrix at one q-point with its ground state (10 atoms, 3 k-points, 1,416 empty bands, 150 eV screening cutoff): 59 s on 16 vCPUs (AMD EPYC).", "Our DFT code, DD-RSH-CAM single point (10 atoms, 45 k-points): 2.6 min on 16 vCPUs (Intel Xeon).", "Our DFT code, DD-RSH-CAM's screened stand-in single point with band energies (10 atoms, 45 k-points, bands at 4 k-points): 4.0 min on 16 vCPUs (AMD EPYC).", "Our DFT code, r²SCAN single point, 2 runs (10 atoms): 8 s (3×3×3 k-mesh) and 29 s (5×5×5 k-mesh) on 4 vCPUs (Intel Xeon 6975P-C).", "Our DFT code, r²SCAN single point with band energies, 2 runs (10 atoms, 3×3×3 k-mesh): 10 s (bands at 26 k-points) and 93 s (bands at 79 k-points) on 4 vCPUs (AMD EPYC).", "Our DFT code, r²SCAN single point with band energies (10 atoms, 3×3×3 k-mesh, bands at 17 k-points): 6 s on 16 vCPUs (Intel Xeon).", "Our DFT code, HSE06 single point with band energies (10 atoms, 45 k-points, bands at 4 k-points): 2.6 min on 16 vCPUs (AMD EPYC).", "Our DFT code, r²SCAN single point with band energies (10 atoms, 4×4×4 k-mesh, bands at 4 k-points): 19 s on 4 vCPUs (AMD EPYC).", "Our DFT code, r²SCAN DFPT Γ-point phonons, permittivity and Born charges with their ground state (10 atoms, 45 k-points, 5×5×5 k-mesh for the density and further k-points of its own for the field's response): 2.6 min on 16 vCPUs (AMD EPYC).", "pydefect, finite-size charge corrections, 22 runs: 2 to 3 s each on 4 vCPUs (AMD EPYC), summing to 65 s.", "Its runs, timed or not, include those on the perfect crystal, and the semilocal search for the defect's structures."]}}